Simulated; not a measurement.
{"step": "cyclo[CH2CH2CH2CH2CH]* → cyclo[CH2CH2CH2CHCH]* + H*", "face": "TiSi(210)", "about": "Part of a network of reactions for the thermal atomic layer deposition of TiSi on itself. The slab was cut from the crystal at rev-vdW-DF2's lattice (a = 6.520, b = 3.632, c = 4.994 Å), and is 8.2 Å thick, with its lowest 56% of atoms held and Si outermost. In rev-vdW-DF2 it had the lowest surface energy of 38 endings of 9 low-index faces that aren't polar, each in its smallest cell, at chemical potentials midway between those of the film's equilibria with its two neighbouring solids. In rev-vdW-DF2's tests of this slab with Cl, CO and an adatom, a finer k-mesh than the energies' moved an energy of adsorption by up to 0.005 eV (0.3%), a wider cell (where the site was the same) by 0.006 eV (0.4%), and more held layers by 0.03 eV (1.6%), where the percentages are of those energies' mean size.", "method": "Plane-wave PAW DFT in our DFT code. rev-vdW-DF2 made the structures and vibrations, from starts that learned potentials proposed, and r²SCAN+rVV10, optB88-vdW and RPBE are single points on those structures. optB88-vdW is close kin to rev-vdW-DF2, so their agreement shows little, and RPBE has no dispersion, so it binds large fragments too weakly. A star marks what is adsorbed. Each fragment is alone in its cell on a clean face, where a film that grows is crowded and rough. Energies are electronic, with no zero-point energy unless they say so. The slab is Ti32Si32, with its lowest 36 atoms held, in a cell of 0.97 nm² by 25 Å, with a dipole correction. Its k-mesh is 2×2 shifted for structures and 3×3 shifted for energies, which are extrapolated from a Gaussian smearing of 0.2 eV. Each energy had a search for lower electronic states. rev-vdW-DF2's also tested for a magnet, and the other methods have spin only where it found one. Wavenumbers are with the slab held still, so by the reduced mass the stretch of a bond to one of its atoms is too low, by up to about half where that atom is much the lighter. Reactants and products are each at their lowest found, and apart, from runs that aren't among those timed here. Atoms count as bonded within 1.22 times the sum of their covalent radii plus 0.1 Å, and hollows of different stacking aren't told apart.", "search": "The learned potential PET-MAD began 18 scans and 40 guesses with the bonds half made, and refined the lowest, which it also tried at 24 other places. Another learned potential climbed from 32 copies of the lowest tops. DFT tried 3 of the lowest paths, and a lower one may exist. Moves between sites and conformers are taken to be faster than the step. One calculator jumped between all these structures, which is the likely cause of any warning on its trajectory's energy.", "known_errors": ["Against 15 barriers of small molecules on Ru, Rh, Ir and NiAl, derived from measurements (three are those of functionals that match molecular beams, one of them RPBE), the mean absolute error was 0.41 eV (46% of the mean size) in rev-vdW-DF2, 0.50 (55%) in r²SCAN+rVV10, 0.35 (39%) in optB88-vdW and 0.16 (18%) in RPBE. On average rev-vdW-DF2 put the 7 from the gas 0.56 eV (77%) too low, the 5 splittings on the surface 0.29 eV (31%) too low and the 3 recombinations 0.28 eV (22%) too high. In rev-vdW-DF2, 29 differences between them of over 0.2 eV (0.87 on average) were 58% off, and 86% had the right sign. So rev-vdW-DF2 missed our pass mark (0.2 eV and 25%, with differences under 50% off and 85% right in sign). RPBE met it. Trends between faces are barely tested. No measured case had a halogen, a precursor or a large ligand, or was on Mo or a silicide.", "A random 162 steps were searched again on PET-MAD alone, about three times as hard and from another seed. In rev-vdW-DF2 its top was over 0.1 eV lower (about 14% of a typical barrier) in 24, and that much higher in 11. Only 10 of the lower ones were converged saddles that lead to the products, and those were at most 0.5 eV lower.", "As a test of the program alone, VASP made r²SCAN+rVV10 single points on the same structures for 1099 steps of smaller fragments without spin. Its barriers differed from our DFT code's by a mean 0.004 eV (0.6% of their mean size), and by at most 0.03."], "outcome": "The top is a saddle that was converged on DFT's forces, with a negative curvature along its mode. DFT relaxations from its two sides gave the structures before and after it. Those could stop at 0.05 eV/Å, so either may be a shelf and no true minimum.", "top_above_the_reactants_eV": {"rev-vdW-DF2": 0.52, "r²SCAN+rVV10": 0.59, "optB88-vdW": 0.55, "RPBE": 0.65, "range": "0.13 eV, 23% of their mean size (0.07 eV without RPBE)"}, "reaction_energy_eV": {"rev-vdW-DF2": 0.17, "r²SCAN+rVV10": 0.21, "optB88-vdW": 0.15, "RPBE": 0.2, "range": "0.06 eV, 33% of their mean size (0.06 eV without RPBE)", "signs": "agree"}, "rates": {"about": "By transition-state theory, at kT/h over the highest in free energy of the top and the two sides, with no tunnelling, diffusion or count of equivalent paths. Where two fragments meet, a constant is per site, and is to be multiplied by both coverages. The adsorbate's atoms vibrate harmonically on a rigid slab, with imaginary modes and those under 50 cm⁻¹ raised to that, which understates the entropy of what is loosely bound.", "°C": [200, 300, 400], "forward": {"rev-vdW-DF2_zero_point_change_to_the_top_eV": -0.16, "rev-vdW-DF2_prefactor_over_the_top_at_300_°C_per_s": "4.2e+12", "log10_rate_constant_per_s": {"rev-vdW-DF2": [8.8, 9.5, 10.0], "r²SCAN+rVV10": [8.0, 8.9, 9.5], "optB88-vdW": [8.4, 9.2, 9.8], "RPBE": [7.3, 8.3, 9.0], "range": [1.5, 1.2, 1.0], "range_without_RPBE": [0.8, 0.6, 0.5]}}, "backward": {"rev-vdW-DF2_zero_point_change_to_the_top_eV": -0.03, "rev-vdW-DF2_prefactor_over_the_top_at_300_°C_per_s": "2.1e+12", "log10_rate_constant_per_s": {"rev-vdW-DF2": [8.9, 9.5, 9.9], "r²SCAN+rVV10": [8.5, 9.2, 9.7], "optB88-vdW": [8.3, 9.0, 9.5], "RPBE": [7.8, 8.6, 9.2], "range": [1.1, 0.9, 0.7], "range_without_RPBE": [0.6, 0.5, 0.4]}}}, "in_rev-vdW-DF2": {"apart": {"cyclo[CH2CH2CH2CH2CH]*": "C to 1 Si and 1 Ti; H to 1 Ti", "cyclo[CH2CH2CH2CHCH]*": "no bond to the slab", "H*": "H to 1 Si and 2 Ti"}, "along_the_path": {"before": {"eV_against_the_top_on_the_structures_mesh": -0.28, "parting_C12–H14_Å": 1.17, "bonded": "C to 1 Ti (×2); H to 1 Ti"}, "top": {"eV_against_the_top_on_the_structures_mesh": 0.0, "parting_C12–H14_Å": 1.58, "bonded": "C to 1 Ti (×2); H to 1 Ti"}, "after": {"eV_against_the_top_on_the_structures_mesh": -0.26, "parting_C12–H14_Å": 2.41, "bonded": "H to 1 Si and 2 Ti"}}, "at_the_top": {"bonds_to_the_slab_Å": {"C1–Ti(s)": [2.41], "C12–Ti(s)": [2.55], "H14–Ti(s)": [1.85]}, "own_bonds_Å": {"C1–C3": 1.52, "C3–C6": 1.53, "C6–C9": 1.54, "C1–C12": 1.42, "C9–C12": 1.52}, "bader_charge_e": -0.47, "bader_charges_e": {"C1": -0.21, "C3": 0.05, "C6": 0.04, "C9": 0.04, "C12": -0.1}, "work_function_eV": {"clean": 4.59, "with_it": 3.98}, "d_band_centre_of_the_bonded_atoms_when_clean_eV": 0.99, "largest_move_of_a_slab_atom_Å": 0.24, "wavenumbers_cm-1": "817i 69 70 94 144 222 228 313 417 558 634 712 799 818 838 897 907 939 1001 1009 1056 1083 1120 1157 1194 1248 1252 1259 1300 1368 1412 1416 1432 1458 2857 2883 2916 2949 2950 2999 3041 3068", "structure_Å": "C1 0.00 0.00 2.19; H2 0.95 -0.54 2.22; C3 -1.20 -0.52 2.96; H4 -0.89 -0.66 4.02; H5 -1.60 -1.48 2.61; C6 -2.21 0.63 2.87; H7 -2.95 0.65 3.68; H8 -2.78 0.54 1.92; C9 -1.33 1.89 2.82; H10 -1.81 2.74 2.31; H11 -1.08 2.23 3.84; C12 -0.04 1.42 2.17; H13 0.87 2.00 2.32; H14 -0.14 2.03 0.72; Ti(s) 0.01 0.42 -0.18"}}, "run_times": ["a search for a fragment's poses with the learned potential PET-MAD (78 atoms): 706 s on 16 vCPUs (Intel Xeon).", "a search for a step's saddles with the learned potential PET-MAD (78 atoms): 1,151 s on 16 vCPUs (AMD EPYC).", "rev-vdW-DF2 search for a saddle and its ends in our DFT code, with the learned potential PET-MAD choosing the steps (78 atoms): 574 s on 16 vCPUs (Intel Xeon).", "rev-vdW-DF2 relaxation of a slab in our DFT code (64 atoms): 52 s on 16 vCPUs (Intel Xeon).", "rev-vdW-DF2 single point on a slab in our DFT code, with a search for lower electronic states, 3 runs (64 to 78 atoms): 60 to 227 s each on 16 vCPUs (AMD EPYC, Intel Xeon).", "r²SCAN+rVV10 single point on a slab in our DFT code, with a search for lower electronic states, 2 runs (64 to 78 atoms): 346 to 370 s each on 16 vCPUs (Intel Xeon).", "optB88-vdW single point on a slab in our DFT code, with a search for lower electronic states, 2 runs (64 to 78 atoms): 50 to 72 s each on 16 vCPUs (AMD EPYC, Intel Xeon).", "RPBE single point on a slab in our DFT code, with a search for lower electronic states, 2 runs (64 to 78 atoms): 32 to 35 s each on 16 vCPUs (AMD EPYC, Intel Xeon).", "searches for saddles and their ends with a learned potential, and not DFT (78 atoms): 19 s on one shared H100.", "rev-vdW-DF2 force constants of an adsorbate by finite differences in our DFT code, 3 runs (78 atoms): 256 to 643 s each on 16 vCPUs (AMD EPYC)."]}